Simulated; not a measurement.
{"formula": "Rb3AgMn2Cl9", "space_group": "P-3m1", "property": "magnetocrystalline anisotropy and orbital moments", "method": {"name": "r²SCAN with spin–orbit coupling, by second variation with a local stand-in for r²SCAN's exchange–correlation kernel in the spins' response", "program": "dft", "known_error": "On 20 ferromagnetic metals in our tests, given their measured structures and orders, it had the measured easy direction for 15 and the anisotropy constant within a factor of two for 10, but another order can reverse its sign."}, "notes": ["The finest k-mesh has 1,080 points, with 207 empty bands and a smearing of 0.1 eV.", "The remaining notes are on the crystal's structure and ground state.", "r²SCAN+U+rVV10 can choose the wrong magnetic order, or give one to a crystal that really has none."], "caution": "The crystal's structure or ground state is in some doubt; see the notes after the results.", "structure": {"cell": {"a": 7.102, "c": 8.724}, "sites": [["Rb", "1a", 0, 0, 0], ["Rb", "2d", "1/3", "2/3", 0.339], ["Ag", "1b", 0, 0, 0.5], ["Mn", "2d", "1/3", "2/3", 0.8335], ["Cl", "3e", 0.5, 0, 0], ["Cl", "6i", 0.1709, 0.8291, 0.6746]], "relaxed_in": "r²SCAN+U+rVV10 (U = 1.7 eV on Mn)", "starting_structure": "a calculated one from the Alexandria database"}, "values": {"anisotropy_constant_MJ_per_m3": null}, "ground_state": {"method": "r²SCAN+U+rVV10", "program": "dft", "energy_above_hull_meV_per_atom": 2, "magnetic_order": "ferromagnetic"}, "notes_on_the_results": {"notes": ["None of the figures below is given as a value, since it is an oxide or a halide that comes out as a metal, which is often false and then spoils the anisotropy.", "Spin–orbit coupling is added to the collinear state by second variation. In r²SCAN the spin moments within atomic spheres are Ag −0.14, Mn 4.18 μB. This calculation leaves out the U, so its moments and gap differ from the ground state's. The net spin moment gives μ₀M = 0.28 T.", "The easy axis comes out as c. Spins at right angles to it, along a, cost 0.0008 meV per magnetic atom more, so K = 0.0007 MJ/m³, to within about 0.0010 from the k-points and their smearing.", "Orbital moments within atomic spheres, in second variation, with the spins along c and then along a, and positive where parallel to the atom's spin: Ag 0.025 and 0.026; Mn −0.003 and −0.002 μB.", "The remaining notes are on the crystal's structure and ground state.", "The Mn ions lie on a symmetry axis and, by a rough count from the net moment, may have their d level partly filled, and no run started from a Jahn–Teller distortion that alternates from ion to ion. So r²SCAN+U+rVV10 could have missed a gap that needs such a distortion, or an order of the orbitals or charges.", "The ground state's Fermi level lies about 0.5 eV below a gap of about 2.7 eV, with 1 hole between them for every 15 atoms.", "The crystal comes out as a metal with its U, which suits insulators: a U favours moments, and an order of charges or orbitals that would open a gap can be missed."]}, "run_times": {"this_property": ["r²SCAN single point with force-theorem magnetic anisotropy, 2 runs (15 atoms, 135 k-points, spin-polarised): 55 s and 4.2 min (1,080-point k-mesh for the non-self-consistent bands) on 16 vCPUs (Intel Xeon).", "pymatgen, Ewald sums of magnetic dipoles: 1 s on 4 vCPUs (Intel Xeon).", "Together these used 83 vCPU-minutes."]}}